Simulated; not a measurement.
{"title": "On amorphous HfOF₂, one Hf atom takes 1 C₂H₅ in exchange for the surface's halide", "sort": "ligand exchange", "process": "A model of a step in thermal atomic layer etching. Materials and reagents are varied systematically, so this pair needn't be a known or workable etch.", "surface": "amorphous HfOF₂. The reacting atom is one of the top Hf atoms, chosen for its bonds to F. As prepared it has 6 F as neighbours, of which 1 F is terminal. But the starting surface here is a rebuilt form that a search found, 0.24 eV below the prepared one in r²SCAN+rVV10, in which the Hf atom has moved 2.1 Å and has 6 F and 1 O as neighbours.", "notation": "Each energy is that of its equation's right side less the left, so it's negative where energy is released. What isn't in square brackets is a gas.", "series": [{"series": "On fluorides and fluorinated surfaces, a metal atom takes 1 C₂H₅ in exchange for the surface's halide", "what_changes": "the surface", "here": "amorphous HfOF₂"}, {"series": "On amorphous HfOF₂, one Hf atom takes 1 of an anionic ligand in exchange for the surface's halide", "what_changes": "the ligand", "here": "C₂H₅"}, {"series": "On amorphous HfOF₂, one Hf atom takes one C₂H₅ after another", "what_changes": "their number", "here": 1}], "method": {"slab": "The slab is the lowest of 16 melts that were quenched within about 25 ps by the learned potential PET-MAD with D3(BJ). Both its sides were relaxed in r²SCAN+rVV10 before its lowest atoms were held. For this record DFT relaxed all but the 36 held atoms of the slab's 104 (Hf₂₆O₂₆F₅₂), in a periodic cell of 11.80 by 11.80 Å at 90° (1.39 nm²) that is 32.5 Å high.", "dft": "Plane-wave PAW DFT in our DFT code, with a cutoff of 570 eV (around which the plane waves fade out), the Γ point alone, Gaussian smearing of 0.02 eV and a dipole correction. Each gas is one molecule in a box, at the same cutoff. Structures were converged on r²SCAN+rVV10's own forces, to 0.03 eV/Å unless a doubt says otherwise, by our optimiser, in which a learned potential only chooses the next point. Each energy is then a single point with a search for lower electronic states, magnetic ones included. The values in HSE06-D3(BJ), rev-vdW-DF2, RPBE and ωB97M-V are such single points on r²SCAN+rVV10's structures, and not those methods' own minima or saddles. RPBE has no dispersion term, so can put a state that dispersion binds, as it does a large adsorbed molecule, far too high.", "search": "Each changed surface was searched with the potential PET-MAD-S 1.6, learned from r²SCAN without spin, with D3(BJ) added, in 144 to 624 relaxations from random starts, short hot dynamics, ligands placed anew and hops of anions. Only forms in which every ligand is whole and bonded to the reacting atom, and no other metal atom has moved by over 1.6 Å, were counted. Those counts include a deeper search, from new starts and with more moves of anions, for the surface without its Hf atom and 4 F. The vacancy was also searched without the limit on moves, which gained 0.1 eV at most. More starts were then made from these states' forms and their relatives' (with other ligands, or more or fewer, on this slab or a like one), and most were first relaxed and ranked with a second learned potential. Such a start led DFT to the given form of [the starting surface] and [the surface with 1 C₂H₅ on its Hf atom and 1 F fewer]. This record's counts and times leave out that ranking, and the starts that weren't kept. Molecules' shapes and spins were searched with the learned potential OrbMol-v2. DFT relaxed the lowest one or few of each, and its own lowest is given. A lower form may exist."}, "known_errors": ["This sort missed our check against the temperatures at which chlorosilanes and TiCl₄ begin to etch fluoride powders, which tests only an order. Over 17 cases, the energy of an atom's whole removal from one flat face in r²SCAN+rVV10 put 28 of 38 like pairs (74%) in the measured order, where the mark was 75% and chance gives 50%. Those cases rest on seven slabs, and no other ligand or sort of surface was tested.", "A search with twice the effort and another seed led DFT to a form of one of the changed surfaces over 0.1 eV lower in 11 of 46 repeated cases (by up to 1.33 eV). Those repeats were made without any deeper search. On halides, slabs with 1.5 to 2.1 times the atoms changed 12 cases' energies by 0.076 eV on average (2.1% of their mean size), and by at most 0.22. VASP, on the same structures and where it found the same total moments, changed 26 cases' energies by 0.035 eV on average (1.3% of their mean size), and by at most 0.18. A finer k-mesh changed 24 cases' energies by 0.007 eV on average (0.2% of their mean size), and by at most 0.08.", "With two or more ligands on the atom, one search alone can miss a far lower form. ", "Molecules and crystals passed our check of the changes between like cases, against measured or tabulated enthalpies, which include the vibrations that these energies lack. r²SCAN+rVV10's mean errors, with their shares of the enthalpies' mean size, were 0.17 eV (5%) for 19 sublimations of halides, 0.10 eV (9%) for 13 gaseous dimers and adducts, 0.31 eV (33%) for 9 gas reactions that each exchange two to four F for Cl (half of it from InF₃ alone) and 0.33 eV (35%) for 4 reactions that form gaseous acetylacetonates. In the first two groups its values mostly lie above the enthalpies. On r²SCAN+rVV10's structures the four shares were 4, 8, 50 and 52% in HSE06-D3(BJ); 11, 10, 39 and 46% in rev-vdW-DF2; 43, 42, 41 and 53% in RPBE; 4, 5, 35 and 24% in ωB97M-V.", "Energies are electronic ones, extrapolated to no smearing, with no zero-point, thermal or entropy terms and no spin–orbit coupling. They hold for this slab and coverage, and the slab's size wasn't varied for this case.", "These are differences between minima. No barrier was calculated, nor any decomposition of the ligands, and each gas is the one written molecule, though some would condense or form larger ones."], "doubts": ["An amorphous surface has many unlike sites, and this is one site of one small model."], "values": [{"quantity": "energy to take up the last ligand from its acid", "definition": "[the starting surface] + C₂H₆ → [the surface with 1 C₂H₅ on its Hf atom and 1 F fewer] + HF", "eV": {"r²SCAN+rVV10": 2.36, "HSE06-D3(BJ)": 2.19, "rev-vdW-DF2": 2.26, "RPBE": 2.33, "ωB97M-V": 2.34}, "agreement": "The 4 methods with dispersion agree on the sign, and span 0.17 eV, or 7% of r²SCAN+rVV10's value. RPBE, without dispersion, has the same sign as r²SCAN+rVV10."}, {"quantity": "energy for the atom to leave with its ligands", "definition": "[the surface with 1 C₂H₅ on its Hf atom and 1 F fewer] → [the surface without its Hf atom and 4 F] + HfF₃(C₂H₅)", "eV": {"r²SCAN+rVV10": 3.18, "HSE06-D3(BJ)": 2.69, "rev-vdW-DF2": 2.26, "ωB97M-V": 3.24}}, {"quantity": "energy for the atom to leave as its plain halide", "definition": "[the starting surface] → [the surface without its Hf atom and 4 F] + HfF₄", "eV": {"r²SCAN+rVV10": 3.19, "HSE06-D3(BJ)": 2.64, "rev-vdW-DF2": 2.25, "ωB97M-V": 3.29}}, {"quantity": "energy of the whole removal from this site", "definition": "[the starting surface] + C₂H₆ → [the surface without its Hf atom and 4 F] + HfF₃(C₂H₅) + HF", "eV": {"r²SCAN+rVV10": 5.54, "HSE06-D3(BJ)": 4.88, "rev-vdW-DF2": 4.52, "ωB97M-V": 5.59}}, {"quantity": "energy to take up the last ligand from another reagent", "definition": "[the starting surface] + Zn(C₂H₅)₂ → [the surface with 1 C₂H₅ on its Hf atom and 1 F fewer] + ZnF(C₂H₅)", "eV": {"HSE06-D3(BJ)": 0.97, "rev-vdW-DF2": 1.0, "ωB97M-V": 1.08}}, {"quantity": "energy of the whole removal from this site by that reagent", "definition": "[the starting surface] + Zn(C₂H₅)₂ → [the surface without its Hf atom and 4 F] + HfF₃(C₂H₅) + ZnF(C₂H₅)", "eV": {"r²SCAN+rVV10": 4.22, "HSE06-D3(BJ)": 3.66, "rev-vdW-DF2": 3.25, "ωB97M-V": 4.32}}], "notes": ["With 1 C₂H₅, 1 of the surface's own F has gone to a new site, and that state's energy includes this, on which the methods can differ much."], "states": {"about": "All of these are r²SCAN+rVV10's, unless a key names another method. An atom's number is its place in the cell, and a bonded neighbour is any atom within about 1.3 times the sum of the covalent radii. A slab's gap and edges are those of the whole thin slab at its k-points, surface states and underside included, so they aren't the material's own. Where a molecule has no bound empty level, its LUMO is a state of its box. The dipole is the whole cell's, and is positive where its positive end is on top. Numbers differ from state to state. Positions are those of the reacting atom, its ligands and their bonded neighbours, or of the atoms around a vacancy, with the vacuum along +z.", "each": [{"state": "the starting surface", "formula": "Hf₂₆O₂₆F₅₂", "other_starts_relaxed_by_dft_lie_higher_by_eV": [0.24], "bonded_neighbours_Å": {"Hf59": "F48 1.88, F13 2.02, F25 2.12, F28 2.12, F46 2.13, F42 2.18, O89 2.20"}, "bonds_that_tie_it_to_the_surface_Å": {"Hf59": [2.02, 2.12, 2.12, 2.13, 2.18, 2.2]}, "bader_charges_e": {"Hf59": 2.86}, "gap_eV": {"r²SCAN+rVV10": 4.99, "HSE06-D3(BJ)": 6.2}, "band_edges_from_the_vacuum_eV": {"r²SCAN+rVV10": {"highest_filled": -8.75, "lowest_empty": -3.75}, "HSE06-D3(BJ)": {"highest_filled": -9.54, "lowest_empty": -3.34}}, "dipole_e_Å": -0.16, "positions_Å": "F13 4.50 -0.51 15.27; F25 7.27 -3.07 15.65; F28 6.74 0.88 15.06; F42 4.94 -2.58 16.37; F46 8.11 -1.32 14.35; F48 6.92 -0.79 17.37; Hf59 6.40 -1.14 15.60; O89 5.67 -2.30 13.86"}, {"state": "the surface with 1 C₂H₅ on its Hf atom and 1 F fewer", "formula": "Hf₂₆C₂H₅O₂₆F₅₁", "other_starts_relaxed_by_dft_lie_higher_by_eV": [0.27, 0.59, 0.72, 1.0], "bonded_neighbours_Å": {"Hf58": "F13 2.04, F28 2.04, F46 2.13, F25 2.18, O88 2.12, C104 2.15, C105 2.62, H108 2.28"}, "bonds_that_tie_it_to_the_surface_Å": {"Hf58": [2.04, 2.04, 2.12, 2.13, 2.18]}, "ligands'_bonds_to_metal_atoms_Å": ["C₂H₅: C104–Hf58 2.15, C105–Hf58 2.62"], "rise_from_its_starting_place_Å": -0.09, "bader_charges_e": {"Hf58": 2.65, "C104": -0.43, "sum over the ligands": -0.4}, "gap_eV": {"r²SCAN+rVV10": 3.8, "HSE06-D3(BJ)": 4.92}, "band_edges_from_the_vacuum_eV": {"r²SCAN+rVV10": {"highest_filled": -6.89, "lowest_empty": -3.08}, "HSE06-D3(BJ)": {"highest_filled": -7.51, "lowest_empty": -2.59}}, "dipole_e_Å": 0.23, "positions_Å": "F13 4.26 -0.50 15.19; F25 4.97 -2.52 16.33; F28 6.77 0.99 15.08; F46 8.06 -1.73 14.78; Hf58 6.22 -0.93 15.51; O88 5.73 -2.30 13.96; C104 7.08 -1.03 17.47; C105 5.98 -0.11 17.98; H106 8.07 -0.55 17.48; H107 7.14 -1.97 18.02; H108 5.33 0.34 17.18; H109 6.35 0.78 18.49; H110 5.26 -0.62 18.62"}, {"state": "C₂H₆", "formula": "C₂H₆", "bonded_neighbours_Å": {"H1": "C2 1.09"}, "bader_charges_e": {"H1": -0.02, "C2": 0.06}}, {"state": "HF", "formula": "HF", "bonded_neighbours_Å": {"H1": "F2 0.92"}, "bader_charges_e": {"H1": 0.72, "F2": -0.72}}, {"state": "the surface without its Hf atom and 4 F", "formula": "Hf₂₅O₂₆F₄₈", "other_starts_relaxed_by_dft_lie_higher_by_eV": [0.02, 0.18, 0.25, 0.31], "bonded_neighbours_Å": {"O84": "Hf52 2.00, Hf49 2.10, Hf50 2.25", "F23": "Hf49 1.91", "Hf52": "F45 1.90, F11 2.25, O84 2.00, O91 2.01, O81 2.18, O86 2.30", "F26": "Hf61 1.88", "Hf49": "F23 1.91, F5 2.12, O99 2.01, O85 2.07, O84 2.10, O98 2.19", "Hf61": "F26 1.88, F47 2.04, F34 2.06, F6 2.07, F33 2.09, F9 2.13, F17 2.20", "F44": "Hf70 1.89", "Hf54": "O81 2.01, O96 2.01, O99 2.02, O94 2.08, F24 2.04, F36 2.16"}, "gap_eV": {"r²SCAN+rVV10": 5.14, "HSE06-D3(BJ)": 6.32}, "dipole_e_Å": -0.27, "positions_Å": "F23 4.69 -2.60 16.43; F26 7.35 1.70 15.04; F44 -0.54 -2.48 16.90; Hf49 3.75 -2.59 14.77; Hf52 7.45 -3.10 13.52; Hf54 4.78 -5.40 12.50; Hf61 6.44 1.83 13.40; O84 5.61 -2.37 13.82"}, {"state": "HfF₃(C₂H₅)", "formula": "HfC₂H₅F₃", "bonded_neighbours_Å": {"Hf1": "F4 1.89, F2 1.89, F3 1.89, C5 2.18"}, "bader_charges_e": {"Hf1": 2.6, "F2": -0.71, "F3": -0.71, "F4": -0.71, "C5": -0.47}, "homo_lumo_gap_eV": {"r²SCAN+rVV10": 5.52, "HSE06-D3(BJ)": 6.49}, "positions_Å": "Hf1 8.52 8.82 7.78; F2 6.79 9.38 7.27; F3 9.29 9.89 9.14; F4 9.68 8.53 6.32; C5 8.21 6.88 8.73; C6 7.27 7.04 9.94; H7 7.78 6.18 8.00; H8 9.17 6.46 9.03; H9 6.30 7.45 9.66; H10 7.70 7.71 10.70; H11 7.08 6.08 10.44"}, {"state": "HfF₄", "formula": "HfF₄", "bonded_neighbours_Å": {"Hf1": "F5 1.89, F2 1.89, F4 1.89, F3 1.89"}, "bader_charges_e": {"Hf1": 2.78, "F5": -0.69}}, {"state": "Zn(C₂H₅)₂", "formula": "ZnC₄H₁₀", "bonded_neighbours_Å": {"Zn1": "C2 1.93, C9 1.93"}, "bader_charges_e": {"Zn1": 0.78, "C9": -0.31}}, {"state": "ZnF(C₂H₅)", "formula": "ZnC₂H₅F", "bonded_neighbours_Å": {"Zn1": "F2 1.74, C3 1.90"}, "bader_charges_e": {"Zn1": 0.99, "F2": -0.72, "C3": -0.27}}]}, "run_times": ["r²SCAN+rVV10 relaxation in our DFT code, with the learned potential PET-MAD choosing the steps, 19 runs (99 to 110 atoms): 48 to 488 s each on 16 vCPUs (AMD EPYC, AMD EPYC 9755, Intel Xeon, Intel Xeon 6975P-C).", "r²SCAN+rVV10 single point in our DFT code, with a search for lower electronic states, 19 runs (99 to 110 atoms): 113 to 378 s each on 16 vCPUs (AMD EPYC, AMD EPYC 9755, Intel Xeon, Intel Xeon 6975P-C).", "search for low forms with the learned potential PET-MAD and D3(BJ), 5 runs (99 to 110 atoms): 1,332 to 4,129 s each on 16 vCPUs (AMD EPYC).", "search for low forms with the learned potential PET-MAD and D3(BJ) (104 atoms): 1,740 s on 32 vCPUs (AMD EPYC).", "rev-vdW-DF2 single point in our DFT code, with a search for lower electronic states, 4 runs (99 to 110 atoms): 53 to 161 s each on 16 vCPUs (AMD EPYC, AMD EPYC 9755).", "RPBE single point in our DFT code, with a search for lower electronic states, 4 runs (99 to 110 atoms): 50 to 140 s each on 16 vCPUs (AMD EPYC, AMD EPYC 9755, Intel Xeon).", "HSE06-D3(BJ) single point in our DFT code, with a search for lower electronic states, 2 runs (104 to 110 atoms): 24 s each on one H100.", "ωB97M-V single point in our DFT code, with a search for lower electronic states, 2 runs (104 to 110 atoms): 55 to 66 s each on one H100.", "search for a molecule's low forms with the learned potential OrbMol-v2, 6 runs (2 to 15 atoms): 11 to 43 s each on 8 vCPUs (AMD EPYC, Intel Xeon).", "r²SCAN+rVV10 relaxation of a molecule in our DFT code, with the learned potential OrbMol-v2 choosing the steps, 6 runs (2 to 15 atoms): 12 to 30 s each on 16 vCPUs (AMD EPYC).", "r²SCAN+rVV10 single point of a molecule in our DFT code, with a search for lower electronic states, 6 runs (2 to 15 atoms): 32 to 57 s each on 8 vCPUs (AMD EPYC).", "rev-vdW-DF2 single point of a molecule in our DFT code, with a search for lower electronic states, 6 runs (2 to 15 atoms): 18 to 36 s each on 8 vCPUs (AMD EPYC).", "RPBE single point of a molecule in our DFT code, with a search for lower electronic states, 6 runs (2 to 15 atoms): 9 to 19 s each on 8 vCPUs (AMD EPYC).", "HSE06-D3(BJ) single point of a molecule in our DFT code, with a search for lower electronic states, 2 runs (2 to 8 atoms): 19 to 24 s each on 8 vCPUs (AMD EPYC).", "ωB97M-V single point of a molecule in our DFT code, with a search for lower electronic states, 2 runs (2 to 8 atoms): 65 to 66 s each on 8 vCPUs (AMD EPYC).", "HSE06-D3(BJ) single point in our DFT code, with a search for lower electronic states, 2 runs (99 atoms): 599 to 848 s each on 16 vCPUs (AMD EPYC, Intel Xeon).", "ωB97M-V single point in our DFT code, with a search for lower electronic states, 2 runs (99 atoms): 1,665 to 1,842 s each on 16 vCPUs (AMD EPYC).", "HSE06-D3(BJ) single point of a molecule in our DFT code, with a search for lower electronic states (11 atoms): 9 s on one H100.", "ωB97M-V single point of a molecule in our DFT code, with a search for lower electronic states, 3 runs (9 to 15 atoms): 15 to 28 s each on one H200.", "HSE06-D3(BJ) single point of a molecule in our DFT code, with a search for lower electronic states, 3 runs (5 to 15 atoms): 10 to 13 s each on one H200.", "ωB97M-V single point of a molecule in our DFT code, with a search for lower electronic states (5 atoms): 17 s on one H100."]}